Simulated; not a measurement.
{"material": "P4/mmm Sr₂Nb₅O₉(001) on Fm-3m TbTe(100)", "family": "joints between two conductors", "design": {"substrate": "TbTe", "film": "Sr2Nb5O9", "fit": 1}, "method": "One abrupt interface between two stoichiometric slabs in vacuum, at 0 K, with the film strained to the substrate. Indices are on the axes of each space group's standard setting. Each crystal was relaxed beforehand in r²SCAN+rVV10 in VASP. The learned potential PET-MAD ranked its faces and endings, and with D3 chose the arrangement, and but for magnetic metals and some other magnets set the film's thinning and inner displacements and each slab's far face, which DFT holds as they are. r²SCAN+rVV10 in our DFT code (PAW, 480 eV, dipole correction) relaxed up to 6 Å on each side of the interface, and the same atoms of each slab alone, for up to three pairs of endings. The values are those of the pair with the highest work of separation less the cost of its two cuts, which is the potential's less what the bare slabs gain in DFT.", "check_against_measurements": {"summary": "The works were compared with published values for 30 pairs. The 6 pairs of solid elements, whose values rest on estimated surface energies, were 0.27 J/m² off (root mean square), but the 24 of a metal on a carbide, nitride or boride, mostly measured as liquid drops and then raised by 28% (the median by which the solid metals' calculated surface energies exceed their liquids' measured surface tensions), were 1.3 J/m² too high on average, and their differences hardly beat predicting none (1.15 against 1.26 J/m²). The work functions of 41 faces, nearly all of elements, were 0.31 eV off, and 0.11 eV too low on average. Works between other compounds, and the distance, are unchecked. About a fifth of the library was added after this comparison: most of its magnets, ordered alloys and semimetals, every crystal of over 24 atoms, and those with Pr, Nd or a noble gas.", "properties": {"work of separation": {"bar": "missed, with an error in a change of 1.18 J/m², against a bar of 0.45 and 1.44 for predicting no change", "least_change_taken_as_resolved": "1.45 J/m²"}, "contact potential": {"bar": "missed, with an error in a change of 0.41 eV, against a bar of 0.30 and 0.82 for predicting no change", "least_change_taken_as_resolved": "0.45 eV"}}}, "known_limit": "Where our DFT code holds a lanthanide's 4f shell in the core, it uses pslibrary's PAW files with an added f projector. That projector was set by agreement with VASP, so a repeat in VASP isn't wholly independent.", "warnings": ["The 4f electrons of Tb are held in the core, as for a trivalent atom, by pslibrary's PAW files with an added f projector that was set by agreement with VASP.", "Nothing tests how far the two crystals would react in time, or whether this interface could be grown. Other faces, endings or oxygen contents can give very different values."], "caution": "Some of these results are doubtful; see the notes after them.", "substrate": {"formula": "TbTe", "space_group": "Fm-3m", "lattice_lengths_A": [6.145, 6.145, 6.145], "face": "(100)", "cells_in_the_ending": 1, "outer_planes_before_relaxing": "TbTe, TbTe at 3.1 Å", "on_the_relaxed_bare_face": "each element's outermost atom lies at a depth of 0.0 Å for Te and 0.7 Å for Tb", "bare_work_function_eV": 3.34}, "film": {"formula": "Sr2Nb5O9", "space_group": "P4/mmm", "lattice_lengths_A": [4.14, 4.14, 12.001], "face": "(001)", "cells_in_the_ending": 1, "outer_planes_before_relaxing": "NbO₂, Nb₂O at 2.1 Å", "on_the_relaxed_bare_face": "each element's outermost atom lies at a depth of 0.0 Å for O, 0.1 Å for Nb and 5.7 Å for Sr", "note": "The lattice lengths are the unstrained crystal's, and the bare levels the strained film's.", "bare_work_function_eV": 3.41}, "fit": "1 cell of Sr₂Nb₅O₉(001) on 1 of TbTe(100), with [010] along [011], in 18.9 Å² and 24 atoms; the film is strained by +5.0% and +5.0% in the plane and −2.6% along its normal", "values": {"work_of_separation_J_per_m2": 2.37, "shortest_distance_across_A": 2.39, "contact_potential_eV": 0.06}, "standard_errors": {}, "definitions": {"work_of_separation_J_per_m2": "The energy to part the interface into two relaxed slabs, with the film still strained.", "shortest_distance_across_A": "The shortest distance between an atom of the substrate and one of the film.", "contact_potential_eV": "The film's work function less the substrate's, on the bare faces that join."}, "search": ["the learned potential PET-MAD, with D3's dispersion, relaxed 32 placings of 2 pairs of endings, and has a work of separation of 2.36 J/m² for this one", "TbTe ends, before relaxing and in one cell of its face, in TbTe, TbTe at 3.1 Å", "Sr₂Nb₅O₉ ends, before relaxing and in one cell of its face, in NbO₂, Nb₂O at 2.1 Å", "the potential has no spin, and was given Y in place of Tb"], "other_endings": ["in the same DFT with Sr₂Nb₅O₉ ending in SrO, NbO₂ at 2.0 Å, which ranks 1.08 J/m² behind: contact potential −1.94 eV and work of separation 1.31 J/m², with a bare work function of 1.40 eV for Sr₂Nb₅O₉ and O–Tb nearest across (its joined cell's furthest atom, of Sr, moved 0.73 Å; less sure, for a slab that may have changed form)"], "bonding": "shortest distance across 2.39 Å (O–Tb, the film's atom first); contacts within 1.17 times their covalent radii and 0.7 Å of both atoms' shortest: O–Tb 26.5 per nm² at 2.39–3.00 Å, Nb–Te 5.3 per nm² at 2.89 Å", "structure": {"cell_A": [[4.345, 0.0, 0.0], [0.0, 4.345, 0.0], [0.0, 0.0, 35.84]], "symbols": "Tb Te Tb Te Tb Te Tb Te Sr O Nb O O O Sr O O Nb Nb Nb O Nb O O", "substrate_atoms": 8, "positions_from_the_learned_potential_A": [[2.19, 2.13, 7.51], [0.02, 4.3, 6.89], [0.02, 4.3, 9.99], [2.19, 2.13, 10.45], [2.19, 2.14, 13.47], [0.02, 4.31, 13.31], [4.33, 4.33, 18.14], [2.17, 2.13, 16.47], [0.49, 4.28, 28.56], [2.0, 2.15, 28.95], [2.49, 2.11, 27.11], [2.53, 4.31, 27.13], [0.13, 2.1, 27.08], [2.21, 2.15, 25.21], [4.32, 4.33, 24.86], [2.16, 4.33, 23.35], [4.34, 2.15, 23.35], [2.17, 2.16, 23.12], [2.17, 4.31, 21.27], [4.3, 2.15, 21.27], [4.34, 4.33, 21.11], [2.17, 2.16, 19.39], [2.15, 4.33, 19.1], [4.34, 2.15, 19.1]], "relaxed_positions_A": [[2.19, 2.13, 7.51], [0.02, 4.3, 6.89], [0.02, 4.3, 9.99], [2.19, 2.13, 10.45], [2.19, 2.14, 13.46], [0.01, 4.31, 13.29], [4.34, 4.32, 18.11], [2.17, 2.14, 16.48], [0.49, 4.28, 28.56], [2.0, 2.14, 28.95], [2.49, 2.1, 27.1], [2.53, 4.3, 27.12], [0.13, 2.1, 27.08], [2.21, 2.14, 25.2], [4.32, 4.32, 24.86], [2.17, 4.32, 23.34], [4.34, 2.15, 23.34], [2.16, 2.15, 23.1], [2.17, 4.32, 21.26], [4.35, 2.15, 21.26], [4.34, 4.32, 21.1], [2.16, 2.15, 19.37], [2.17, 4.32, 19.12], [4.34, 2.15, 19.12]], "largest_force_eV_per_A": 0.058}, "notes_on_the_results": {"warnings": ["The joined cell has rearranged, moving an atom of Tb in TbTe by 1.6 Å, and another search could end elsewhere."]}, "run_times": ["structure search with the learned potential PET-MAD and D3 (24 atoms): 106 s on 16 vCPUs (AMD EPYC).", "r²SCAN+rVV10 relaxation of a slab in our DFT code, 5 runs (8 to 24 atoms): 16 to 73 s each on 16 vCPUs (AMD EPYC, Intel Xeon).", "r²SCAN+rVV10 single point of a slab in our DFT code, 5 runs (8 to 24 atoms): 9 to 27 s each on 16 vCPUs (AMD EPYC, Intel Xeon)."]}